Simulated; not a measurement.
{"formula": "NaLiHSiB3O8", "space_group": "P2_1/c", "property": "the elastic constants, and the bulk, shear and Young's moduli", "method": {"name": "small strains, starting from the crystal as relaxed in r²SCAN+rVV10", "program": "our DFT code", "run_in": "r²SCAN+rVV10", "as_run": ["Our DFT code strained the relaxed crystal, in r²SCAN+rVV10."], "in_general": "The cell is strained slightly along each independent direction, its atoms are relaxed, and the elastic constants are read from the stresses, in the ground state's own method and magnetic order. The moduli are Hill's means for a dense polycrystal at 0 K. They say how a perfect crystal gives at first, and nothing of when it yields or breaks. Our DFT code, VASP or ABINIT gives the forces and stresses, and our own scripts fit the constants to them. Outside our DFT code they also relax the atoms, and they correct VASP's stress for its cutoff."}, "notes": ["Our DFT code strained the relaxed crystal, in r²SCAN+rVV10."], "structure": {"cell": {"a": 6.698, "b": 13.741, "c": 7.608, "beta": 123.98}, "sites": [["Na", "4e", 0.0328, 0.0084, 0.2455], ["Li", "4e", 0.4565, 0.1977, 0.1349], ["H", "4e", 0.311, 0.6151, 0.044], ["Si", "4e", 0.0445, 0.7478, 0.7033], ["B", "4e", 0.2313, 0.1503, 0.6888], ["B", "4e", 0.3195, 0.6493, 0.5786], ["B", "4e", 0.4636, 0.0048, 0.713], ["O", "4e", 0.0248, 0.1526, 0.7113], ["O", "4e", 0.1235, 0.6571, 0.3548], ["O", "4e", 0.1869, 0.2224, 0.5274], ["O", "4e", 0.2462, 0.0503, 0.6202], ["O", "4e", 0.278, 0.7167, 0.7048], ["O", "4e", 0.318, 0.5459, 0.6437], ["O", "4e", 0.4517, 0.1712, 0.8892], ["O", "4e", 0.4691, 0.5912, 0.1567]], "relaxed_in": "r²SCAN+rVV10", "starting_structure": "a measured one from the Crystallography Open Database"}, "values": {"bulk_modulus_in_GPa": 61, "shear_modulus_in_GPa": 38, "Young's_modulus_in_GPa": 95}, "notes_on_the_results": {"notes": ["Elastic constants in GPa (atoms relaxed under strains of about 1%, x along a and y in the plane of a and b): C₁₁ = 129, C₁₂ = 31.2, C₁₃ = 13.4, C₂₂ = 111, C₂₃ = 45.2, C₃₃ = 134, C₄₄ = 35.8, C₅₅ = 44.5, C₆₆ = 31.2, C₁₅ = 5.6, C₂₅ = 3.8, C₃₅ = 17.9, C₄₆ = 13.7.", "A polycrystal, by Hill's mean: bulk modulus 60.6 GPa, shear modulus 38.3 GPa, Young's modulus 94.8 GPa, Poisson's ratio 0.24."]}, "run_times": {"this_calculation": ["Our DFT code, r²SCAN+rVV10 relaxation in a fixed cell for the elastic constants, 9 runs (60 atoms, 40 k-points): from 32 s (4 steps) to 2.2 min (7 steps) on 16 vCPUs, summing to 12 min."]}}